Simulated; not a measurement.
{"formula": "K2VCl6", "space_group": "Immm", "property": "Bader charges", "method": {"name": "r²SCAN+U+rVV10 (U = 1 eV on V), with Bader's analysis of the density", "program": "our DFT code", "known_error": "In our tests on over 100 crystals, our DFT code's and VASP's mean charges of an element differed by 0.01 e in the median, and by about 0.3 e at most, in perchlorates, where our DFT code's match a calculation with all the electrons."}, "notes": ["A Bader charge is not an oxidation state: in a salt it's usually smaller, and in an alloy it also counts how the atoms share the space.", "Our own script averages the atoms' charges, and gives any maximum of the density on a bond between two like atoms of a non-metal or metalloid to those atoms.", "The remaining notes are on the crystal's structure and ground state.", "In our tests on five chlorides and bromides, the gap in r²SCAN with a U was up to 1.5 eV too narrow.", "r²SCAN+U+rVV10 can choose the wrong magnetic order, or give one to a crystal that really has none.", "A U can give moments to a compound with one d electron that really has none, as it does the metal SrVO₃, and VO₂, whose ions really pair.", "With a U, an order of the d orbitals can distort a crystal far more than it really does."], "caution": "The crystal's structure or ground state is in some doubt; see the notes after the results.", "values": {"mean_charges_e": {"K": 0.89, "V": 1.95, "Cl": -0.62}, "mean_basin_volumes_Å3": {"K": 20.9, "V": 8.2, "Cl": 28.8}}, "structure": {"cell": {"a": 6.715, "b": 6.768, "c": 9.815}, "sites": [["K", "4i", 0, 0, 0.2507], ["V", "2b", 0, 0.5, 0.5], ["Cl", "4j", 0.5, 0, 0.2376], ["Cl", "8n", 0.2587, 0.2416, 0]], "relaxed_in": "r²SCAN+U+rVV10 (U = 1 eV on V)", "starting_structure": "a calculated one from the Materials Project"}, "ground_state": {"method": "r²SCAN+U+rVV10", "program": "our DFT code", "energy_above_hull_meV_per_atom": 0, "magnetic_order": "ferromagnetic", "kind_of_order_is_decided_in_this_method": false}, "notes_on_the_results": {"notes": ["The remaining notes are on the crystal's structure and ground state.", "The crystal's structure is within 0.1 Å of space group I4/mmm.", "The crystal's relaxation began in space group Fm-3m with 9 atoms in the primitive cell, and didn't keep that symmetry.", "The magnetic order is undecided, since the lowest states are too close to rank with confidence.", "The gap depends on the order: in r²SCAN+U+rVV10 and on the same k-points, another state, with opposed spins and no net moment, has a gap that is 0.29 eV wider."]}, "run_times": {"this_property": ["Our DFT code, r²SCAN+U+rVV10 single point with Bader charges (9 atoms, 6×6×6 k-mesh, spin-polarised): 28 s on 16 vCPUs (Intel Xeon)."]}}